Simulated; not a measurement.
{"formula": "MgZnS2", "space_group": "P-4m2", "property": "second-order optical susceptibility", "method": {"name": "r²SCAN perturbation theory to third order, for the electrons at low frequency with the ions held", "program": "The DFT code, with our own scripts for the figures over directions", "known_error": "In our tests on 17 crystals with gaps over 1.5 eV in r²SCAN, a main entry was typically 15% from the one measured with infrared light and at worst 3 times it, in NaNO₂, and small entries were far rougher."}, "notes": ["The response has local fields but no excitons, and keeps r²SCAN's own gap, which is about 3.2 eV on its k-mesh, though a mesh can miss the band edges.", "d is half of χ⁽²⁾, in Voigt's notation with x, y and z along a, b and c. Symmetry, and Kleinman's at low frequency, gives the entries that aren't listed, and all change sign in the inverted crystal.", "A powder's d is Kurtz and Perry's root mean square over orientations, which ignores phase matching. The largest d is a size, without its sign.", "Miller's ratio is the powder's d over the cube of the mean linear susceptibility.", "A direction in square brackets is a lattice vector's.", "The remaining notes are on the crystal's structure and ground state.", "The gap in r²SCAN is typically 20 to 30% too narrow, by our tests."], "structure": {"cell": {"a": 3.901, "c": 5.545}, "sites": [["Mg", "1a", 0, 0, 0], ["Zn", "1c", 0.5, 0.5, 0.5], ["S", "2g", 0, 0.5, 0.2626]], "relaxed_in": "r²SCAN", "starting_structure": "a calculated one from the Materials Project"}, "values": {"powder_d_pm_per_V": 3.49, "largest_d_with_pump_and_harmonic_polarised_alike_pm_per_V": 4.77, "light_polarised_for_that_d": "along [201]", "d_pm_per_V": {"d31": -4.13}, "refractive_indices_for_light_polarised": {"across c": 2.139, "along c": 2.109}, "miller_ratio_pm_per_V": 0.079}, "ground_state": {"method": "r²SCAN", "program": "dft", "energy_above_hull_meV_per_atom": 31, "magnetic_order": "none"}, "run_times": {"this_property": ["r²SCAN DFPT Raman tensors and χ⁽²⁾ with their ground state (4 atoms, 48 k-points, 700-point k-mesh for the density and further k-points of its own for the field's response): 5 s on one H100 GPU."]}}